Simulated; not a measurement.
{"formula": "NdIr2", "space_group": "Fd-3m", "property": "relaxed structure and ground state", "method": {"name": "PBE", "program": "VASP 6.6.1", "in_general": "The crystal is relaxed with density functional theory in VASP, a plane-wave PAW code, using PBE, a GGA functional, with spin. DFT starts from a learned potential's guess (PET-MAD or PET-OMat) where that lies near the starting structure, and from the starting structure too where the guess goes far. A few collinear magnetic orders are tried wherever a moment survives, and the relaxation keeps the starting symmetry unless such an order lowers it. All this is at 0 K, for perfectly ordered crystals, without zero-point energy, spin–orbit coupling, a Hubbard U or long-range dispersion forces. VASP gives the energies, forces and stresses, and our own optimiser moves the atoms and the cell, with the stress corrected for the finite cutoff.", "caveats": ["Holding 4f in the core can leave false steps in formation energy against La and Lu, which keep it in the valence. We haven't measured them in PBE. A frozen 4f shell overstates the lanthanides' contraction. In our r²SCAN tests against measured cells, insulators' volumes were typically 2% too large with Pr or Nd and 1 to 2% too small with Dy to Tm, against 0.5% too large with Y, La or Lu.", "Our PAW files hold the 4f electrons of Nd in the core, as those of a trivalent ion, so its 4f moments and levels are left out unless a method treats that shell by name."]}, "notes": ["Nd is calculated as trivalent, with its 4f electrons held in the core, so their moment and levels are left out.", "Holding 4f in the core can leave false steps in formation energy against La and Lu, which keep it in the valence. We haven't measured them in PBE. A frozen 4f shell overstates the lanthanides' contraction. In our r²SCAN tests against measured cells, insulators' volumes were typically 2% too large with Pr or Nd and 1 to 2% too small with Dy to Tm, against 0.5% too large with Y, La or Lu."], "values": {"volume_Å3_per_atom": 18.93, "density_g_per_cm3": 15.46, "formation_energy_eV_per_atom": -0.698, "band_gap_eV": 0.0, "magnetic_order_without_4f_moments": "none"}, "structure": {"origin_choice": 2, "cell": {"a": 7.687}, "sites": [["Nd", "8a", 0.125, 0.125, 0.125], ["Ir", "16d", 0.5, 0.5, 0.5]], "relaxed_in": "PBE", "starting_structure": "a measured one from the Crystallography Open Database", "before_relaxation": {"space_group": "Fd-3m", "origin_choice": 2, "cell": {"a": 7.605}, "sites": [["Nd", "8a", 0.125, 0.125, 0.125], ["Ir", "16d", 0.5, 0.5, 0.5]]}}, "measured": ["Measured at an unlisted temperature: a = 7.605 Å (Lawrence et al., Physical Review B 29, 568, 1984; COD 1538594). The relaxed volume is 3.3% larger."], "notes_on_the_results": {"notes": ["Relaxed NdIr₂: space group Fd-3m, 6 atoms in the primitive cell, 18.93 Å³ per atom, 15.46 g/cm³", "Neighbours: Nd has 12 Ir at 3.19 Å and 4 Nd at 3.33 Å. Ir has 6 Ir at 2.72 Å and 6 Nd at 3.19 Å [icosahedron].", "Formation energy: −0.698 eV per atom, from double hcp Nd (space group P6_3/mmc) and fcc Ir (space group Fm-3m).", "Magnetism: no moments. No lower state came from starting with parallel spins. Nd's 4f moment is left out, since its 4f electrons are held in the core.", "Band gap (PBE): none, so it is a metal. The density of states at the Fermi level, averaged over about 0.1 eV, is 0.44 per eV per atom."]}, "run_times": {"this_calculation": ["VASP, PBE single point, 4 runs (6 atoms): from 12 s (6×6×6 k-mesh, light settings) to 49 s (6×6×6 k-mesh, spin-polarised, light settings) on 16 vCPUs (AMD EPYC), summing to 1.9 min.", "The learned potential PET-OMat, finite-difference Hessian to precondition DFT's relaxation (6 atoms): 10 s on 4 vCPUs (AMD EPYC).", "VASP, PBE relaxation (6 atoms, 6×6×6 k-mesh, 2 steps): 46 s on 16 vCPUs (AMD EPYC).", "VASP, PBE single point with band energies (6 atoms, 7×7×7 k-mesh, bands at 45 k-points): 39 s on 16 vCPUs (AMD EPYC).", "Together these used 53 vCPU-minutes."]}}